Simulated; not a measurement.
{"formula": "Fe3AlC", "space_group": "R-3m", "property": "vacancy", "of": {"defect": "Fe vacancy", "charge": 0}, "method": {"name": "r²SCAN supercell, relaxed in a fixed cell", "program": "dft", "known_error": "In 25 pure metals the vacancy's energy was 0.3 eV from the measured one on average and up to 1.1 eV off; no alloy or metallic compound was checked, and of magnetic compounds only two oxides, whose O vacancies were 0.3 and 0.9 eV too high."}, "notes": ["It is in an antiferromagnetic supercell of 60 atoms that repeats every 9.3 Å.", "In the compound the chemical potential of Fe is at most its element's, and wherever it is lower, the vacancy costs less by as much.", "The remaining notes are on the crystal's structure and ground state.", "r²SCAN puts the magnetic metals Cr, Fe and Co too low in energy beside many of their compounds, so one that has been made can seem unstable, most of all where that element is among its competing phases.", "r²SCAN can give a metal moments that are too large, or that the real one lacks, and can choose the wrong order."], "structure": {"cell": {"a": 5.303, "c": 6.837}, "sites": [["Fe", "9d", 0.5, 0, 0.5], ["Al", "3b", 0, 0, 0.5], ["C", "3a", 0, 0, 0]], "relaxed_in": "r²SCAN", "starting_structure": "a calculated one from the Materials Project"}, "values": {"formation_energy_with_its_atom_put_in_its_element_eV": 1.24, "the_same_with_no_atom_moved_eV": 1.44, "element_as": "ferromagnetic bcc Fe (space group Im-3m)", "change_of_net_moment_muB": 2.8}, "ground_state": {"method": "r²SCAN", "program": "dft", "energy_above_hull_meV_per_atom": 118, "magnetic_order": "antiferromagnetic"}, "notes_on_the_results": {"notes": ["Relaxing moves the nearest atoms: 2 C by 0.11 Å inwards.", "A learned potential (PET-OMat) gave DFT its first guess, and found no other low minimum by pushing the atoms around this vacancy.", "The remaining notes are on the crystal's structure and ground state.", "The crystal's relaxation began in space group Pm-3m with 5 atoms in the primitive cell, and didn't keep that symmetry."]}, "run_times": {"this_property": ["The learned potential PET-OMat, relaxations of a supercell with a vacancy (59 atoms, 1 defect position): 30 s on 16 vCPUs (AMD EPYC).", "r²SCAN relaxation in a fixed cell, 2 runs (3×3×3 k-mesh, spin-polarised): 69 s (59 atoms, 4 steps) and 79 s (60 atoms, 5 steps) on 16 vCPUs (AMD EPYC).", "r²SCAN single point, 3 runs (spin-polarised): from 51 s (59 atoms, 3×3×3 k-mesh) to 7.4 min (59 atoms, 252 k-points) on 16 vCPUs (AMD EPYC), summing to 9.7 min.", "r²SCAN single point (10 atoms, 162 k-points, spin-polarised): 23 s on 4 vCPUs (AMD EPYC).", "Together these used 3.4 vCPU-hours.", "Its runs, timed or not, include those on the perfect crystal, but not any shared ones behind its element's energy."]}}